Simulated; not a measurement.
{"formula": "Y2Cu2Sb", "space_group": "P4/mbm", "property": "Bader charges", "method": {"name": "r²SCAN, with Bader's analysis of the density", "program": "our DFT code", "known_error": "In our tests on over 100 crystals, our DFT code's and VASP's mean charges of an element differed by 0.01 e in the median, and by about 0.3 e at most, in perchlorates, where our DFT code's match a calculation with all the electrons."}, "notes": ["A Bader charge is not an oxidation state: in a salt it's usually smaller, and in an alloy it also counts how the atoms share the space.", "Our own script averages the atoms' charges, and gives any maximum of the density on a bond between two like atoms of a non-metal or metalloid to those atoms.", "Electrons between the atoms, as in an electride, count as an atom's unless the density has a maximum there.", "The values leave out spin–orbit coupling."], "structure": {"cell": {"a": 7.189, "c": 4.083}, "sites": [["Y", "4g", 0.1716, 0.6716, 0], ["Cu", "4h", 0.3804, 0.8804, 0.5], ["Sb", "2b", 0, 0, 0.5]], "relaxed_in": "r²SCAN", "starting_structure": "a calculated one from the Alexandria database"}, "values": {"mean_charges_e": {"Y": 1.6, "Cu": -1.03, "Sb": -1.13}, "mean_basin_volumes_Å3": {"Y": 16.3, "Cu": 20.3, "Sb": 32.2}}, "ground_state": {"method": "r²SCAN", "program": "our DFT code", "energy_above_hull_meV_per_atom": 125, "magnetic_order": "none"}, "run_times": {"this_property": ["Our DFT code, r²SCAN single point with Bader charges (10 atoms, 400 k-points): 40 s on 4 vCPUs (Intel Xeon)."]}}